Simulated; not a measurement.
{"formula": "BiSbTe", "space_group": "Pnma", "property": "Seebeck coefficient against doping and temperature", "of": {"carriers": "electrons"}, "method": {"name": "Boltzmann equation at a constant relaxation time, on HSE06's bands with spin–orbit coupling, as our own script fitted them to its levels and r²SCAN's", "program": "The DFT code and BoltzTraP2 26.3.1", "known_error": "In our tests on five undoped semimetals at 300 K, it had the wrong sign in two, and missed the measured coefficients by 8 to 79 μV/K, while it gave another, Fe₂VAl, a false gap of about 1 eV. In later tests with the DFT code on ScAs and WSi₂, whose bands overlap by over 1 eV, it had the right signs, and missed their small coefficients by up to 7 μV/K. Our only test on a doped crystal whose bands overlap by over 0.1 eV in r²SCAN was Cu₃SbSe₄, which is really a semiconductor, and there it missed measured coefficients by up to 370 μV/K."}, "notes": ["BoltzTraP2 interpolated the bands from 620 k-points that symmetry leaves distinct, and misses further points near the edges by about 2 meV.", "Each mass is that of one parabolic band with as many electrons and the same conductivity or Seebeck coefficient. Those are of the electrons alone, and count the undoped crystal's own among them.", "The values without an axis are for grains of all orientations side by side.", "While one sign of carrier conducts, the coefficient depends on how the relaxation time changes with energy, and not on its length. The second set of values has scattering in proportion to the density of states, which in doped crystals missed measurements by more, nearly always falling short, and sometimes had the wrong sign. Among undoped semimetals it had the measured sign in CoSi, NbP, NbAs, TaAs and ScAs, but on r²SCAN's bands not in Fe₂VAl.", "Doping only moves the Fermi level in the static crystal's bands, which is crude at 10²¹ per cm³. Phonon drag and polarons are left out, and whether the crystal can be so doped or so heated isn't calculated."], "caution": "Some of these results are doubtful; see the notes after them.", "values": {"net_doping_per_cm3": [1e+18, 1e+19, 1e+20, 1e+21], "seebeck_coefficient_microvolt_per_K": {"300 K": [-19, -32, -85, -31], "600 K": [-21, -28, -88, -63], "900 K": [-37, -41, -79, -87]}, "seebeck_coefficient_with_scattering_by_density_of_states_microvolt_per_K": {"300 K": [31, 24, -39, -9], "600 K": [5, 3, -23, -23], "900 K": [-11, -12, -25, -34]}, "seebeck_coefficient_by_axis_microvolt_per_K": {"a": {"300 K": [-94, -101, -97, -32], "600 K": [-115, -118, -132, -64], "900 K": [-138, -139, -147, -89]}, "b": {"300 K": [18, 5, -71, -31], "600 K": [22, 15, -57, -63], "900 K": [7, 3, -41, -86]}, "c": {"300 K": [30, 13, -91, -25], "600 K": [34, 24, -65, -57], "900 K": [19, 14, -35, -79]}}, "conductivity_over_relaxation_time_1e18_per_ohm_m_s": {"300 K": [7.1, 7.3, 12, 79], "600 K": [13, 13, 16, 76], "900 K": [20, 20, 22, 73]}, "conductivity_over_relaxation_time_by_axis_1e18_per_ohm_m_s": {"a": {"300 K": [7.2, 7.8, 16, 100], "600 K": [12, 13, 19, 99], "900 K": [19, 19, 24, 96]}, "b": {"300 K": [12, 12, 17, 110], "600 K": [22, 22, 23, 110], "900 K": [34, 34, 34, 100]}, "c": {"300 K": [2.0, 1.9, 2.8, 24], "600 K": [4.3, 4.2, 4.5, 22], "900 K": [7.0, 7.0, 7.1, 21]}}, "undoped_seebeck_coefficient_microvolt_per_K": {"300 K": -17, "600 K": -20, "900 K": -36}, "undoped_seebeck_coefficient_with_scattering_by_density_of_states_microvolt_per_K": {"300 K": 32, "600 K": 6, "900 K": -11}, "undoped_seebeck_coefficient_by_axis_microvolt_per_K": {"a": {"300 K": -93, "600 K": -114, "900 K": -137}, "b": {"300 K": 19, "600 K": 23, "900 K": 8}, "c": {"300 K": 32, "600 K": 35, "900 K": 20}}, "undoped_conductivity_over_relaxation_time_1e18_per_ohm_m_s": {"300 K": 7.1, "600 K": 13, "900 K": 20}, "undoped_conductivity_over_relaxation_time_by_axis_1e18_per_ohm_m_s": {"a": {"300 K": 7.1, "600 K": 12, "900 K": 19}, "b": {"300 K": 12, "600 K": 22, "900 K": 34}, "c": {"300 K": 2.0, "600 K": 4.3, "900 K": 7.0}}, "undoped_carriers_of_each_sign_per_cm3": {"300 K": 3e+19, "600 K": 6.5e+19, "900 K": 1.2e+20}, "fermi_level_above_the_conduction_band_bottom_eV": {"300 K": [0.02, 0.02, 0.07, 0.32], "600 K": [0.01, 0.02, 0.06, 0.31], "900 K": [0.01, 0.01, 0.05, 0.29]}, "conductivity_mass_in_electron_masses": {"300 K": [0.26, 0.26, 0.28, 0.36], "600 K": [0.29, 0.29, 0.3, 0.37], "900 K": [0.32, 0.32, 0.33, 0.39]}, "seebeck_mass_in_electron_masses": {"300 K": [0.96, 0.96, 0.95, 1.0], "600 K": [0.98, 0.98, 0.99, 1.1], "900 K": [1.0, 1.0, 1.0, 1.1]}, "highest_power_factor_over_relaxation_time_1e10_W_per_m_K2_s": {"300 K": 12, "600 K": 35, "900 K": 57}, "doping_at_that_power_factor_per_cm3": {"300 K": 4e+20, "600 K": 5e+20, "900 K": 7e+20}, "seebeck_coefficient_at_that_power_factor_microvolt_per_K": {"300 K": -55, "600 K": -90, "900 K": -100}, "with_a_coefficient_of_at_least_100_microvolt_per_K": {"highest_power_factor_over_relaxation_time_1e10_W_per_m_K2_s": {"600 K": 33}, "doping_at_that_power_factor_per_cm3": {"600 K": 4e+20}, "seebeck_coefficient_at_that_power_factor_microvolt_per_K": {"600 K": -100}}, "overlap_of_these_bands_eV": 0.08}, "structure": {"cell": {"a": 8.396, "b": 4.266, "c": 11.088}, "sites": [["Bi", "4c", 0.1492, 0.25, 0.2235], ["Sb", "4c", 0.1145, 0.25, 0.4924], ["Te", "4c", 0.085, 0.25, 0.8487]], "relaxed_in": "r²SCAN+rVV10", "starting_structure": "a calculated one from the Alexandria database"}, "ground_state": {"method": "r²SCAN+rVV10", "program": "dft", "energy_above_hull_meV_per_atom": 64, "magnetic_order": "none"}, "notes_on_the_results": {"notes": ["The bands are r²SCAN's, corrected by a fit to HSE06's own levels at 48 k-points. Near the edges the fit misses a point that is left out of it by about 9 meV, on average.", "The bands have an overlap of 0.08 eV, against an overlap of 0.15 eV in r²SCAN with spin–orbit coupling. A narrow gap or an overlap can change much with the method, and these results with it. HSE06 was made self-consistent on a thin k-mesh, which can widen a narrow gap by about 0.05 eV.", "Within 0.3 eV of their bottom, the conduction bands have minima at a point near k = (0, 0.44, 0) (2 valleys), at a point near k = (0, 0, 0.22) (2 valleys, 0.02 eV higher) and at a point near k = (0.12, 0, 0) (2 valleys, 0.04 eV higher). Here k is in the reciprocal axes of the conventional cell. Valleys with a barrier of under 15 meV between them count as one.", "If the real crystal has a gap, even HSE06 may leave it too narrow or closed, since the structure was relaxed without one, which can move the bonds that set it.", "The undoped crystal's own electrons and holes change the coefficient by 10 μV/K or more up to 10²⁰ per cm³ at 300 K, up to 10²⁰ at 600 K and up to 10²⁰ at 900 K, and the second set's often at heavier doping and lower temperature too. Those values hang on the overlap, and on giving electrons and holes the same relaxation time.", "The undoped values hang on the overlap, and the coefficient above all on the assumption that electrons and holes have the same relaxation time. At 300 and 600 K the two sets disagree even in its sign, so the bands alone don't settle it.", "The highest power factor is sought among the dopings of 10¹⁷ to 10²¹ per cm³ that give the coefficient the carriers' own sign, and leave the Fermi level within 0.5 eV of the overlap. At 300 and 600 K its coefficient is under 100 μV/K in size, so the carriers' own conduction of heat would leave a poor thermoelectric.", "The remaining notes are on the crystal's structure and ground state.", "The ground state's bands, in r²SCAN+rVV10, touch or overlap only slightly, and that functional can close a real gap.", "Spin–orbit coupling takes the ground state's density of states at the Fermi level from 0.02 to 0.05 per eV per atom."]}, "run_times": {"this_property": ["r²SCAN single point (12 atoms, 30 k-points): 11 s on 4 vCPUs (Intel Xeon 6975P-C).", "r²SCAN single point (12 atoms, 240 k-points): 10 s on 16 vCPUs (AMD EPYC).", "r²SCAN single point with band energies, 3 runs (12 atoms, 120 k-points): from 8 s (bands at 28 k-points) to 31 s (bands at 357 k-points) on 16 vCPUs (AMD EPYC), summing to 55 s.", "r²SCAN single point with band energies (12 atoms, 120 k-points, bands at 17 k-points): 21 s on 4 vCPUs (AMD EPYC).", "r²SCAN+SOC single point with band energies, 14 runs (12 atoms, 144 k-points): from 31 s (bands at 9 k-points) to 1.8 min (bands at 62 k-points) on 16 vCPUs (AMD EPYC), summing to 14 min.", "Gaussian-process model of a hybrid's correction to the bands, 4 runs: 1 to 2 s each on 4 vCPUs (AMD EPYC), summing to 7 s.", "HSE06+SOC single point with band energies, 4 runs (12 atoms, 8 k-points, light settings): from 1.7 min (bands at 12 k-points) to 2.0 min (bands at 9 k-points) on 32 vCPUs (AMD EPYC), summing to 7.5 min.", "BoltzTraP2, band interpolation and Boltzmann transport (12 atoms, 10 bands, 620 irreducible k-points): 9 s on 4 vCPUs (AMD EPYC).", "BoltzTraP2, band interpolation and search for valleys (12 atoms, 10 bands, 620 irreducible k-points): 8 s on 4 vCPUs (AMD EPYC).", "Together these used 8.1 vCPU-hours."]}}